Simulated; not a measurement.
{"formula": "Ca2Pd2ZnGa", "space_group": "Ibam", "property": "Bader charges", "method": {"name": "r²SCAN, with Bader's analysis of the density", "program": "our DFT code", "known_error": "In our tests on over 100 crystals, our DFT code's and VASP's mean charges of an element differed by 0.01 e in the median, and by about 0.3 e at most, in perchlorates, where our DFT code's match a calculation with all the electrons."}, "notes": ["A Bader charge is not an oxidation state: in a salt it's usually smaller, and in an alloy it also counts how the atoms share the space.", "Our own script averages the atoms' charges, and gives any maximum of the density on a bond between two like atoms of a non-metal or metalloid to those atoms.", "Electrons between the atoms, as in an electride, count as an atom's unless the density has a maximum there."], "structure": {"cell": {"a": 6.023, "b": 13.905, "c": 6.056}, "sites": [["Ca", "8j", 0.2467, 0.1701, 0], ["Pd", "8j", 0.2444, 0.3978, 0], ["Zn", "4a", 0, 0, 0.25], ["Ga", "4b", 0.5, 0, 0.25]], "relaxed_in": "r²SCAN", "starting_structure": "a calculated one from the Alexandria database"}, "values": {"mean_charges_e": {"Ca": 1.37, "Pd": -1.5, "Zn": 0.09, "Ga": 0.18}, "mean_basin_volumes_Å3": {"Ca": 15.3, "Pd": 31.8, "Zn": 16.0, "Ga": 16.6}}, "ground_state": {"method": "r²SCAN", "program": "our DFT code", "energy_above_hull_meV_per_atom": 83, "magnetic_order": "none"}, "run_times": {"this_property": ["Our DFT code, r²SCAN single point with Bader charges (12 atoms, 432 k-points): 16 s on 16 vCPUs (Intel Xeon)."]}}